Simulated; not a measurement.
{"formula": "C5H4CdN10", "space_group": "P-1", "property": "spin–orbit splittings at the band edges", "method": {"name": "r²SCAN with spin–orbit coupling", "program": "dft", "known_error": "In our tests on 11 semiconductors with no atom heavier than tellurium, r²SCAN's split-off energies were typically 5% under the measured ones (in Carrier and Wei, arXiv:cond-mat/0403409), while its gaps are usually too narrow, and its spin splittings have had only one test against measurement (Sakano et al., arXiv:1205.3005)."}, "notes": ["The bands, and so the gap, were made self-consistent with spin–orbit coupling, with no atom moved.", "The crystal has an inversion, which with time reversal keeps every level twofold, so no band's spins are split.", "Coordinates of k are in the reciprocal axes of the conventional cell.", "The remaining notes are on the crystal's structure and ground state.", "r²SCAN makes azides too stable beside N₂. So an azide can seem stable though the real one would release energy by giving off N₂.", "The gap in r²SCAN+rVV10 is typically 20 to 30% too narrow, by our tests."], "caution": "The crystal's structure or ground state is in some doubt; see the notes after the results.", "values": {"r²SCAN_gap_without_the_coupling_eV": 2.75, "r²SCAN_gap_with_the_coupling_eV": 2.75, "valence_top_at": "zone-boundary point k = (0, 0.5, 0)", "conduction_bottom_at": "zone-boundary point k = (0, 0, 0.5)", "valence_spin_splitting_meV": 0, "valence_spin_splitting_coefficient_α_eV_Å": 0, "conduction_spin_splitting_meV": 0, "conduction_spin_splitting_coefficient_α_eV_Å": 0}, "structure": {"cell": {"a": 3.58, "b": 11.206, "c": 11.719, "alpha": 73.2, "beta": 80.84, "gamma": 88.84}, "sites": [["Cd", "2i", 0.1639, -0.0034, 0.1381], ["C", "2i", 0.1098, 0.3712, 0.3778], ["C", "2i", 0.0908, 0.2305, 0.2599], ["C", "2i", 0.017, 0.5407, 0.7145], ["C", "2i", 0.0865, 0.5732, 0.8168], ["C", "2i", 0.291, 0.0703, 0.3788], ["N", "2i", 0.0373, 0.6863, 0.8301], ["N", "2i", 0.1641, 0.2566, 0.3625], ["N", "2i", 0.1717, 0.1108, 0.271], ["N", "2i", 0.2922, 0.154, 0.4389], ["N", "2i", 0.2693, 0.8928, 0.9829], ["N", "2i", 0.316, 0.7823, 0.027], ["N", "2i", 0.3743, 0.1277, 0.7696], ["N", "2i", 0.3693, 0.6798, 0.0703], ["N", "2i", 0.4525, 0.2259, 0.6944], ["N", "2i", 0.5345, 0.3198, 0.6224], ["H", "2i", 0.1756, 0.3839, 0.4605], ["H", "2i", 0.0639, 0.4472, 0.708], ["H", "2i", 0.1893, 0.5035, 0.8896], ["H", "2i", 0.3828, 0.9762, 0.4142]], "relaxed_in": "r²SCAN+rVV10", "starting_structure": "a measured one from the Crystallography Open Database"}, "ground_state": {"method": "r²SCAN+rVV10", "program": "dft", "energy_above_hull_meV_per_atom": 318, "magnetic_order": "none"}, "notes_on_the_results": {"notes": ["Without the coupling, neither edge is a threefold level that lies clear of the other bands, so no split-off energy is given.", "The remaining notes are on the crystal's structure and ground state.", "The crystal's relaxation moved far from the starting structure.", "Its volume ends 6% smaller than in the measured structure from which it began. The calculation leaves out thermal and zero-point expansion."]}, "run_times": {"this_property": ["r²SCAN single point, 2 runs (40 atoms): 7 s (24 k-points) and 17 s (96 k-points) on 16 vCPUs (AMD EPYC).", "r²SCAN single point with band energies, 2 runs (40 atoms, 24 k-points): 14 s (bands at 59 k-points) and 19 s (bands at 113 k-points) on 16 vCPUs (AMD EPYC).", "r²SCAN+SOC single point with band energies (40 atoms, 24 k-points, with a search for the band edges over many further k-points): 34 s on 16 vCPUs (AMD EPYC).", "Together these used 24 vCPU-minutes."]}}